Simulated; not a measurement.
{"formula": "BaZrO3", "space_group": "Pm-3m", "property": "electric field gradients and quadrupole couplings", "method": {"name": "r²SCAN", "program": "dft", "known_error": "In our tests on 74 crystals, 83 quadrupole couplings of various elements lay typically 10% from the measured ones, and within 25% four times in five, though small ones can be far off."}, "notes": ["The gradients are for atoms at rest. Vzz is the tensor's principal value of largest size. A coupling is the size of eQVzz/h, for the isotope's tabulated quadrupole moment Q (Stone, IAEA, INDC(NDS)-0833, 2021).", "The remaining notes are on the crystal's structure and ground state.", "The gap in r²SCAN is typically 20 to 30% too narrow, by our tests."], "values": {"sites": {"Ba": {"Vzz_1e21_V_per_m2": 0.0}, "Zr": {"Vzz_1e21_V_per_m2": 0.0}, "O": {"Vzz_1e21_V_per_m2": -1.07, "asymmetry": 0.0, "Vzz_axis": "along ⟨100⟩ (towards a neighbouring Zr)", "isotope": "17O", "quadrupole_coupling_size_MHz": 0.665, "highest_NQR_line_MHz": 0.2}}}, "structure": {"cell": {"a": 4.205}, "sites": [["Ba", "1a", 0, 0, 0], ["Zr", "1b", 0.5, 0.5, 0.5], ["O", "3c", 0, 0.5, 0.5]], "relaxed_in": "r²SCAN", "starting_structure": "a calculated one from the Open Quantum Materials Database"}, "ground_state": {"method": "r²SCAN", "program": "dft", "energy_above_hull_meV_per_atom": 0, "magnetic_order": "none"}, "notes_on_the_results": {"notes": ["Among the atoms of O, Vzz lies along 3 different directions.", "By Löwdin's projections, O's p orbital along the axis of Vzz holds 1.66 electrons, and the two across it 1.67 each on average. These counts move charge from anions to cations, so they compare only between sites with like neighbours, and to about 0.03 electron. In our tests an imbalance of under 0.2 electron followed the gradient poorly.", "The remaining notes are on the crystal's structure and ground state.", "The crystal's relaxation began in space group P4mm with 5 atoms in the primitive cell, and ended within 0.03 Å of the higher symmetry of space group Pm-3m."]}, "run_times": {"this_property": ["r²SCAN single point with electric field gradients (5 atoms, 490 k-points): 5 s on 4 vCPUs (AMD EPYC).", "r²SCAN single point (5 atoms, 490 k-points): 6 s on 4 vCPUs (AMD EPYC).", "Together these used 44 vCPU-seconds."]}}